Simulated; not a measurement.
{"formula": "RbNaNpCl6", "space_group": "P-31c", "property": "relaxed structure and formation energy", "method": {"name": "r²SCAN+rVV10", "program": "dft", "known_error": "On compounds of Pa to Cm in our tests, with or without rVV10, it missed over 50 measured formation enthalpies by 0.07 to 0.08 eV per atom and 147 volumes by 2.2% on average."}, "notes": ["A learned potential took the relaxation's first steps, and DFT finished it. No distortion of lower symmetry was looked for, except any that an order of spins or orbitals brings, so the crystal may be unstable against one.", "The values with spin–orbit coupling rest on a further run, with no atom moved and the spins started along c. All the others leave it out. With Pa to Cm we haven't tested the coupling's effect on the formation energy against measurement, and it can differ much between functionals and between programs.", "The hull is built from a list of measured and predicted phases of these elements, in the same method. Most of those were relaxed by a learned potential and then loosely by DFT, which in a few left the potential's cell as it was.", "In our tests the cohesive energies of Th to Cm missed by up to 1 eV per atom.", "The formation energy is relative to bcc Rb, bcc Na, α-Np and Cl₂ molecules.", "Our list of phases has no other structure of this formula, so none was compared.", "A partly filled 5f shell has several states in r²SCAN, and a calculation can end in one that is up to 0.1 eV per atom above the lowest, with another gap and another ranking of the magnetic orders.", "The moments on neptunium are the spins alone, without the orbital moment, which opposes the spin and is usually as large or larger. The real moments on neptunium, and their order, may be quite different, or they may vanish.", "Neptunium has no stable isotope, so this crystal is radioactive.", "With spin–orbit coupling a gap in r²SCAN+rVV10 is usually too narrow, so it needn't be nearer the real one than the gap without.", "r²SCAN+rVV10 can choose the wrong magnetic order, or give one to a crystal that really has none."], "caution": "Some of these results are doubtful; see the notes after them.", "structure": {"cell": {"a": 7.054, "c": 13.62}, "sites": [["Rb", "2b", 0, 0, 0], ["Na", "2c", "1/3", "2/3", 0.25], ["Np", "2d", "2/3", "1/3", 0.25], ["Cl", "12i", 0.0173, 0.3792, 0.6394]], "relaxed_in": "r²SCAN+rVV10", "before_relaxation": {"source": "a calculated one from the Alexandria database", "space_group": "P-31c", "cell": {"a": 7.204, "c": 14.248}, "sites": [["Rb", "2b", 0, 0, 0], ["Na", "2c", "1/3", "2/3", 0.25], ["Np", "2d", "2/3", "1/3", 0.25], ["Cl", "12i", 0.0243, 0.3805, 0.6444]]}}, "values": {"formation_energy_eV_per_atom": -2.243, "energy_above_hull_meV_per_atom": 21, "cohesive_energy_eV_per_atom": 3.88, "band_gap_eV": 1.88, "gap_is_direct": true, "least_direct_gap_eV": 1.88, "density_g_per_cm3": 3.16, "volume_Å3_per_atom": 32.6, "magnetic_order": "ferromagnetic", "kind_of_order_is_decided_in_this_method": false, "net_moment_μB_per_formula_unit": 3.0, "formation_energy_with_spin_orbit_eV_per_atom": -2.24, "band_gap_with_spin_orbit_eV": 1.64, "dimensions_of_bonding": 3, "is_polar": false, "nearest_neighbours_Å": {"Np–Cl": 2.61, "Na–Cl": 2.77, "Rb–Cl": 3.23}, "neighbours": {"Rb": "6 Cl at 3.23 Å [RbCl₆ octahedron]", "Na": "6 Cl at 2.77 Å [NaCl₆ octahedron, angles 79 to 96°]", "Np": "6 Cl at 2.61 Å [NpCl₆ octahedron, angles 85 to 96°]", "Cl": "1 Np at 2.61 Å, 1 Na at 2.77 Å and 1 Rb at 3.23 Å"}, "lowest_mixture_of_other_formulas": [{"formula": "Na2NpCl6", "space_group": "P4_2/mnm", "share_of_atoms": 0.5, "formation_energy_eV_per_atom": -2.19, "structure_is_from": "Alexandria"}, {"formula": "Rb2NpCl6", "space_group": "P6_3mc", "share_of_atoms": 0.5, "formation_energy_eV_per_atom": -2.336, "structure_is_by_analogy": true}], "energy_above_that_mixture_meV_per_atom": 21}, "notes_on_the_results": {"notes": ["Through its 6 Cl, Na shares edges with 3 Np. Through its 6 Cl, Np shares edges with 3 Na. That count leaves out Rb.", "The magnetic order is undecided, since the lowest states are too close to rank with confidence. The spins lie 7.1 Å or more apart and hardly couple, so they would be paramagnetic at all but the lowest temperatures.", "The band gap is direct, at Γ. Both edges of the gap belong to the majority spin. The conduction bands are as low at M, to within 0.01 eV. r²SCAN puts the filled 5f levels of neptunium too high and the empty ones too low, so the real gap may be much wider than r²SCAN's, as it was by 1.5 to 2 eV in our tests of three dioxides."]}, "run_times": {"relaxation_and_ground_state": ["The learned potential PET-OMat, first guess at the structure, which DFT may not use (18 atoms): 7 s on 4 vCPUs (Intel Xeon).", "r²SCAN+rVV10 single point, 9 runs (spin-polarised): from 15 s (18 atoms, 32 k-points, light settings) to 88 s (36 atoms, 16 k-points, light settings) on 16 vCPUs, summing to 6.1 min.", "r²SCAN+rVV10 single point (18 atoms, 32 k-points, light settings): 39 s on 4 vCPUs (Intel Xeon).", "r²SCAN+rVV10 relaxation (18 atoms, 32 k-points, spin-polarised, 8 steps): 3.5 min on 16 vCPUs (Intel Xeon).", "r²SCAN+rVV10 single point with band energies, 3 runs (18 atoms, spin-polarised): from 42 s (75 k-points, bands at 9 k-points) to 62 s (12 k-points, bands at 12 k-points) on 16 vCPUs (Intel Xeon), summing to 2.6 min.", "r²SCAN+rVV10+SOC single point with band energies, 2 runs (18 atoms, 12 k-points): 77 s (bands at 12 k-points) and 10 min (with a search for the band edges over many further k-points) on 16 vCPUs.", "Together these used 6.3 vCPU-hours."]}}